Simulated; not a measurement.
{"material": "amorphous SiO₂/largely crystalline HfO₂ with an oxide layer of 75% Sc and 25% Ti", "family": "dipole layers between amorphous silica and largely crystalline hafnia", "design": {"dopant": "Ti", "codopant": "Sc", "share": 75}, "added_cations_1e14_per_cm2": {"Sc": 5.44, "Ti": 1.81}, "method": "Learned potentials made this structure. NEP89 quenched the two films, and PET-MAD relaxed them, and then, with every mass set to 25 u, melted the middle of the stack at 5000 K, held it at 3200 K for 4.5 ps, cooled it to 1400 K in 9 ps and then to 100 K, and relaxed it. r²SCAN at 500 eV (PAW, Γ point, dipole correction) then relaxed it for up to 12 steps, towards 0.12 eV/Å. Atoms tagged 0 stayed where the potentials put them, and those tagged 2 moved as one body. The undoped stacks' and crystalline oxides' values were calculated beforehand in the DFT code, with the same PAW files. A threshold shift is the vacuum step of a blank, which is the same stack with a layer of HfO₂, less this stack's.", "check_against_measurements": "This method missed its check: for six elements, differences between mean shifts were 0.32 V off, where 0.25 was allowed and predicting no change gives 0.44. That supports a large change's direction, and not its size. The other quantities are unchecked. Measured with Sc alone, in other stacks: −0.05 V for a whole film of its oxide, with fixed charge taken out (Adachi et al., ECS Transactions 11(4), 157, 2007). Measured with Ti alone, in other stacks: about +0.25 V for 1 nm of its oxide (Maeng et al., Applied Physics Letters 96, 082905, 2010).", "limits": "There is no silicon channel, gate metal or fixed charge, and the layer was put at the interface by hand. The potentials have no explicit long-range electrostatics. PET-MAD's energies favour large dipoles more than r²SCAN's do, so it probably exaggerates differences between layers. The slab's free faces can set its gap. The melt's height is fixed by an assumed volume for each oxide, which the added thickness mostly repeats.", "note": "This is one small glass. Its step scatters from glass to glass by 0.6 to 1.2 V, depending on the layer, so only the mean of many is a prediction. A state's shares are as the DFT code divides it among the atoms, and another division would give other shares.", "zero_of_the_shifts": "The blank only adds HfO₂ to HfO₂, which should shift nothing, yet its vacuum step lies 0.26 ± 0.05 V from that of the stack with no layer, for an unknown cause. So the zero of these shifts is unsure by about that much, and those from the blank were mostly more negative than the measured ones. This layer's mean shift is negative from the blank and positive from the stack with no layer, so the calculation doesn't show which way it moves a threshold.", "threshold_shift_of_all_cells_V": {"mean": -0.134, "standard_error": 0.06, "cells": 128, "mean_from_the_stack_with_no_layer": 0.131}, "r2SCAN": {"vacuum_step_hafnia_less_silica_eV": -1.843, "slab_gap_eV": 3.5, "highest_filled_state_shares": {"O": 0.95, "Si": 0.02, "Hf": 0.01, "Sc": 0.02, "Ti": 0.01}, "lowest_empty_state_shares": {"O": 0.2, "Si": 0.01, "Hf": 0.03, "Sc": 0.03, "Ti": 0.74}, "threshold_shift_V": 0.147, "largest_force_left_eV_per_angstrom": 1.245, "dopants": {"Sc": {"effective_coordination_number": 4.23, "oxygen_bond_angstrom": 2.048, "share_of_its_oxygens_on_Si": 0.57, "share_of_its_oxygens_on_Hf": 0.43}, "Ti": {"effective_coordination_number": 4.73, "oxygen_bond_angstrom": 1.924, "share_of_its_oxygens_on_Si": 0.64, "share_of_its_oxygens_on_Hf": 0.45}}, "Si_O_Si_bridges": 37, "oxygens_on_one_Si": 22, "O_O_bonds": 0}, "structure_from_the_learned_potentials": {"cell_angstrom": [10.5, 10.5, 29.0], "elements": "O O O O O Si Si O O O O O O O Si O O Si O O O Si Si Si Si O O Si O O O Si O Si O O O O O O O Si O O O Si O Si O O Si Si O O Si O Si O O Si Si O O O Si O Si O O Si O Si O O O O Hf Hf O Hf Hf O O O O O O O O Hf O O Hf Hf O Hf O Hf Hf O O O Hf O Hf Hf O Hf O Hf O O O O Hf O Hf Hf O Hf O Hf O Hf O O O O O O O O O O O O O O O Hf Hf Hf O O Sc O O Sc O O Sc O O Ti O Sc Ti O Sc O O O O O Sc", "tags": "000100001100000111100001011101001111100100100110101111101101001110011110211212212211111222212122211111211222112122121222111211122212112221212112111111111111111111111", "positions_angstrom": [[8.595, 2.858, 5.403], [7.49, 2.323, 7.713], [4.572, 2.184, 7.997], [4.634, 6.065, 12.225], [8.938, 7.068, 8.654], [7.246, 3.088, 6.304], [4.482, 1.883, 6.408], [7.182, 4.684, 6.586], [6.577, 4.49, 11.299], [4.458, 0.274, 9.705], [0.291, 10.341, 8.067], [3.583, 8.041, 5.951], [9.866, 8.601, 6.361], [5.073, 6.066, 6.515], [10.054, 2.414, 6.005], [0.414, 3.689, 11.342], [2.069, 6.101, 12.6], [4.533, 1.877, 9.58], [3.135, 2.47, 10.061], [5.875, 2.416, 5.724], [7.478, 7.368, 6.552], [3.532, 6.531, 6.555], [8.811, 2.454, 8.635], [6.441, 6.662, 14.9], [6.568, 6.095, 7.089], [8.987, 3.794, 9.482], [3.498, 9.07, 11.216], [3.77, 9.935, 12.648], [2.935, 6.519, 8.075], [3.272, 5.189, 10.269], [10.207, 0.818, 5.667], [3.209, 9.513, 6.538], [3.238, 3.718, 12.408], [0.225, 0.195, 15.916], [5.365, 9.921, 12.965], [1.727, 0.005, 10.35], [8.969, 1.142, 9.542], [2.65, 5.409, 5.741], [6.499, 6.269, 8.71], [5.854, 2.23, 10.488], [4.184, 0.282, 6.163], [2.167, 3.931, 6.282], [0.792, 5.509, 9.518], [8.343, 9.506, 8.18], [10.048, 2.59, 7.615], [7.85, 6.487, 9.776], [3.101, 9.013, 13.866], [9.527, 10.202, 9.077], [6.908, 7.043, 11.058], [0.786, 3.398, 5.579], [3.239, 5.286, 11.881], [5.254, 1.132, 16.257], [9.872, 9.439, 10.442], [4.912, 6.994, 15.264], [10.127, 4.668, 10.318], [2.064, 4.099, 7.916], [3.167, 9.827, 9.766], [2.329, 7.844, 17.963], [1.741, 9.798, 5.943], [6.209, 5.893, 11.973], [8.673, 8.107, 7.385], [3.147, 9.31, 8.141], [9.002, 5.794, 10.758], [10.299, 6.354, 15.075], [0.515, 10.023, 11.449], [3.262, 2.797, 5.877], [2.335, 5.307, 8.987], [8.259, 0.599, 13.834], [8.193, 2.502, 12.02], [6.654, 2.916, 11.719], [0.742, 8.903, 12.538], [0.245, 10.005, 6.477], [3.932, 2.686, 23.531], [2.638, 2.712, 19.148], [5.054, 2.745, 19.984], [1.49, 2.685, 23.591], [9.036, 0.786, 19.275], [2.64, 4.434, 23.166], [9.14, 7.934, 21.577], [1.147, 9.498, 18.247], [0.051, 6.184, 22.067], [9.18, 9.689, 23.527], [5.004, 8.023, 17.861], [5.086, 6.22, 19.87], [2.276, 3.798, 14.848], [5.12, 9.652, 19.903], [3.177, 1.001, 12.698], [9.18, 2.689, 23.529], [6.738, 2.686, 23.584], [2.638, 0.934, 23.164], [6.419, 0.937, 21.766], [7.407, 7.958, 14.792], [7.886, 4.436, 23.158], [3.776, 4.343, 19.436], [1.49, 9.683, 23.59], [0.053, 2.686, 22.061], [9.142, 0.942, 21.573], [3.408, 5.312, 15.868], [3.802, 1.172, 19.511], [7.732, 6.302, 19.693], [7.609, 7.915, 17.693], [6.413, 2.225, 16.017], [2.639, 7.933, 23.167], [8.906, 3.486, 14.613], [1.034, 6.201, 18.297], [5.301, 6.187, 22.057], [6.415, 4.437, 21.767], [7.886, 7.935, 23.159], [1.728, 10.018, 16.319], [6.883, 3.686, 14.835], [3.892, 0.937, 21.579], [10.284, 6.159, 19.932], [6.739, 6.187, 23.582], [3.932, 9.689, 23.536], [8.886, 7.895, 19.485], [3.89, 7.94, 21.58], [3.784, 7.895, 19.444], [7.889, 0.937, 23.156], [1.168, 0.935, 21.775], [0.054, 9.684, 22.06], [1.788, 4.894, 17.024], [8.859, 4.506, 19.355], [9.657, 2.661, 19.719], [5.302, 2.686, 22.058], [4.76, 4.165, 14.873], [5.782, 10.083, 15.938], [10.334, 0.508, 17.568], [1.166, 4.437, 21.78], [1.492, 6.184, 23.597], [3.935, 6.187, 23.533], [10.354, 9.671, 19.868], [6.74, 9.687, 23.585], [7.801, 9.545, 19.76], [2.647, 9.922, 19.433], [9.137, 4.442, 21.574], [3.888, 4.44, 21.577], [9.18, 6.186, 23.538], [7.554, 0.786, 18.037], [1.167, 7.93, 21.778], [6.391, 9.659, 18.265], [5.301, 9.687, 22.061], [6.355, 6.065, 18.152], [7.172, 4.277, 18.406], [6.417, 7.937, 21.768], [0.054, 4.491, 15.687], [4.827, 0.808, 17.809], [9.822, 9.397, 15.512], [6.818, 9.832, 14.18], [5.974, 2.782, 13.218], [10.277, 7.877, 17.892], [1.886, 2.261, 11.466], [6.76, 5.762, 13.55], [0.133, 1.442, 14.935], [9.356, 1.832, 13.347], [9.842, 4.997, 17.611], [3.54, 8.605, 15.742], [3.645, 2.861, 14.08], [6.992, 5.598, 16.028], [1.376, 7.493, 13.712], [2.423, 7.037, 15.445], [2.537, 5.985, 19.627], [4.491, 5.056, 17.615], [0.166, 0.99, 12.125], [3.986, 1.5, 15.343], [9.123, 7.691, 16.046]]}, "structure_after_r2SCAN": {"cell_angstrom": [10.5, 10.5, 29.0], "elements": "O O O O O Si Si O O O O O O O Si O O Si O O O Si Si Si Si O O Si O O O Si O Si O O O O O O O Si O O O Si O Si O O Si Si O O Si O Si O O Si Si O O O Si O Si O O Si O Si O O O O Hf Hf O Hf Hf O O O O O O O O Hf O O Hf Hf O Hf O Hf Hf O O O Hf O Hf Hf O Hf O Hf O O O O Hf O Hf Hf O Hf O Hf O Hf O O O O O O O O O O O O O O O Hf Hf Hf O O Sc O O Sc O O Sc O O Ti O Sc Ti O Sc O O O O O Sc", "tags": "000100001100000111100001011101001111100100100110101111101101001110011110211212212211111222212122211111211222112122121222111211122212112221212112111111111111111111111", "positions_angstrom": [[8.595, 2.858, 5.403], [7.49, 2.323, 7.713], [4.572, 2.184, 7.997], [4.563, 6.245, 12.208], [8.938, 7.068, 8.654], [7.246, 3.088, 6.304], [4.482, 1.883, 6.408], [7.182, 4.684, 6.586], [6.264, 4.651, 11.033], [4.619, 0.244, 9.648], [0.291, 10.341, 8.067], [3.583, 8.041, 5.951], [9.866, 8.601, 6.361], [5.073, 6.066, 6.515], [10.054, 2.414, 6.005], [0.222, 3.608, 11.57], [1.994, 6.129, 12.459], [4.686, 1.842, 9.546], [3.322, 2.464, 10.09], [5.875, 2.416, 5.724], [7.478, 7.368, 6.552], [3.532, 6.531, 6.555], [8.811, 2.454, 8.635], [6.682, 6.756, 14.629], [6.568, 6.095, 7.089], [8.974, 3.746, 9.551], [3.697, 9.066, 11.169], [4.044, 9.956, 12.578], [2.935, 6.519, 8.075], [3.337, 5.238, 10.215], [10.207, 0.818, 5.667], [3.209, 9.513, 6.538], [3.228, 3.805, 12.327], [0.225, 0.332, 15.517], [5.643, 10.018, 12.854], [1.879, -0.044, 10.279], [8.965, 1.139, 9.543], [2.65, 5.409, 5.741], [6.499, 6.269, 8.71], [6.076, 2.244, 10.307], [4.184, 0.282, 6.163], [2.167, 3.931, 6.282], [0.818, 5.364, 9.654], [8.343, 9.506, 8.18], [10.048, 2.59, 7.615], [7.841, 6.511, 9.75], [3.412, 9.02, 13.785], [9.527, 10.202, 9.077], [6.896, 7.188, 10.957], [0.786, 3.398, 5.579], [3.231, 5.368, 11.819], [5.714, 1.34, 15.923], [9.952, 9.454, 10.431], [5.169, 6.998, 15.103], [10.069, 4.621, 10.436], [2.064, 4.099, 7.916], [3.315, 9.809, 9.736], [2.59, 8.137, 17.584], [1.741, 9.798, 5.943], [6.101, 6.053, 11.788], [8.673, 8.107, 7.385], [3.147, 9.31, 8.141], [8.938, 5.78, 10.764], [10.583, 6.592, 14.811], [0.655, 10.058, 11.355], [3.262, 2.797, 5.877], [2.335, 5.307, 8.987], [8.494, 0.936, 13.212], [8.009, 3.23, 12.232], [6.546, 3.144, 11.571], [0.881, 9.044, 12.541], [0.245, 10.005, 6.477], [4.232, 2.931, 23.113], [2.824, 2.848, 18.865], [5.282, 3.033, 19.562], [1.791, 2.93, 23.173], [9.315, 1.036, 18.931], [2.94, 4.68, 22.748], [9.44, 8.179, 21.159], [1.375, 9.768, 17.831], [0.352, 6.429, 21.649], [9.481, 9.934, 23.109], [5.123, 8.491, 17.33], [5.443, 6.563, 19.426], [2.546, 3.867, 14.776], [5.439, 9.875, 19.515], [3.361, 0.991, 12.582], [9.48, 2.934, 23.112], [7.039, 2.932, 23.166], [2.939, 1.179, 22.747], [6.72, 1.182, 21.348], [7.615, 8.051, 14.427], [8.186, 4.681, 22.74], [3.865, 4.54, 19.026], [1.791, 9.928, 23.172], [0.354, 2.931, 21.643], [9.443, 1.188, 21.155], [3.739, 5.329, 15.699], [4.102, 1.401, 19.108], [8.111, 6.432, 19.329], [7.835, 8.027, 17.338], [6.822, 2.449, 15.611], [2.939, 8.178, 22.749], [9.298, 3.742, 14.368], [1.398, 6.467, 17.884], [5.602, 6.432, 21.639], [6.716, 4.682, 21.349], [8.187, 8.18, 22.741], [1.654, 10.035, 15.816], [7.25, 3.826, 14.32], [4.192, 1.182, 21.161], [10.655, 6.421, 19.511], [7.04, 6.432, 23.165], [4.233, 9.934, 23.119], [9.177, 8.082, 19.078], [4.191, 8.185, 21.162], [4.088, 8.184, 19.038], [8.189, 1.182, 22.739], [1.468, 1.18, 21.357], [0.355, 9.929, 21.642], [2.356, 4.907, 17.141], [9.313, 4.698, 18.958], [10.086, 2.881, 19.379], [5.602, 2.931, 21.64], [5.067, 4.251, 14.675], [6.419, 10.364, 15.67], [10.479, 0.73, 17.16], [1.466, 4.682, 21.362], [1.793, 6.429, 23.18], [4.235, 6.432, 23.116], [10.651, 9.895, 19.474], [7.04, 9.932, 23.167], [8.124, 9.742, 19.32], [2.933, 10.194, 18.964], [9.437, 4.687, 21.156], [4.189, 4.685, 21.159], [9.481, 6.431, 23.12], [7.763, 1.138, 17.831], [1.468, 8.176, 21.36], [6.7, 9.909, 17.86], [5.601, 9.932, 21.643], [6.743, 6.086, 17.83], [7.644, 4.364, 18.046], [6.718, 8.182, 21.35], [0.399, 4.667, 15.313], [5.185, 1.033, 17.442], [9.605, 9.704, 15.151], [7.293, 10.006, 13.861], [5.811, 2.834, 12.972], [10.527, 8.127, 17.464], [2.084, 2.237, 11.457], [6.836, 5.861, 13.257], [0.27, 1.602, 14.549], [9.683, 2.189, 13.003], [10.266, 5.212, 17.206], [3.848, 8.552, 15.656], [3.999, 2.942, 13.904], [7.37, 5.731, 15.686], [1.634, 7.624, 13.62], [2.659, 6.981, 15.345], [2.87, 6.35, 19.29], [4.941, 5.103, 17.359], [0.355, 1.078, 11.892], [4.368, 1.557, 15.068], [9.29, 7.843, 15.715]]}, "run_times": ["melt and quench of 2 cells with the learned potential PET-MAD, 64 runs (165 atoms): 2,443 to 5,454 s each on 4 vCPUs (AMD EPYC, Intel Xeon).", "r²SCAN relaxation, 128 runs (165 atoms): 82 to 1,142 s each on 16 vCPUs (AMD EPYC, Intel Xeon).", "HSE06 single point, 4 runs (165 atoms): 401 to 666 s each on 16 vCPUs (AMD EPYC)."]}